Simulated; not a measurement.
{"formula": "AcThTe6", "space_group": "Amm2", "property": "relaxed structure and formation energy", "method": {"name": "r²SCAN+rVV10", "program": "our DFT code", "known_error": "On layered crystals in our tests, it missed measured formation enthalpies by 0.08 eV per atom and volumes by 1.9% on average."}, "notes": ["The values with spin–orbit coupling rest on a further run, with no atom moved. All the others leave it out. In our tests on ThN and ThTe, the coupling raised the formation energy by 0.01 eV per atom in our DFT code, but by 0.06 and 0.03 in VASP.", "The hull is built from a list of measured and predicted phases of these elements, in the same method. Most of those were relaxed by a learned potential and then loosely by DFT, which in a few left the potential's cell as it was.", "In our tests the cohesive energies of Th to Cm missed by up to 1 eV per atom.", "The states at the Fermi level are averaged over about 0.1 eV.", "A label such as Te1 counts that element's sites, in the structure's order.", "The formation energy is relative to fcc Ac, fcc Th and trigonal Te.", "Our list of phases has no other structure of this formula, so none was compared."], "values": {"formation_energy_eV_per_atom": -1.198, "energy_above_hull_meV_per_atom": 6, "cohesive_energy_eV_per_atom": 4.35, "band_gap_eV": 0.0, "states_at_fermi_level_per_eV_per_atom": 0.21, "unenhanced_sommerfeld_coefficient_mJ_per_K2_per_mol_of_atoms": 0.5, "density_g_per_cm3": 7.72, "volume_Å3_per_atom": 32.92, "magnetic_order": "none", "formation_energy_with_spin_orbit_eV_per_atom": -1.193, "band_gap_with_spin_orbit_eV": 0.0, "states_at_fermi_level_with_spin_orbit_per_eV_per_atom": 0.2, "dimensions_of_bonding": 2, "is_polar": true, "nearest_neighbours_Å": {"Te–Te": 3.17, "Th–Te": 3.26, "Ac–Te": 3.37}, "neighbours": {"Ac": "9 Te at 3.37 to 3.47 Å", "Th": "9 Te (4 at 3.26, 1 at 3.29 and 4 at 3.32 Å)", "Te1 and Te6": "4 Te at 3.17 Å and 2 Th at 3.26 Å", "Te2 and Te4": "4 Te at 3.17 Å and 2 Ac at 3.44 to 3.45 Å", "Te3": "4 Th at 3.32 Å and 1 Ac at 3.47 Å", "Te5": "1 Th at 3.29 Å and 4 Ac at 3.37 Å"}, "lowest_mixture_of_other_formulas": [{"formula": "ThTe3", "space_group": "P2_1/m", "share_of_atoms": 0.5, "formation_energy_eV_per_atom": -1.141, "structure_is_from": "the Materials Project"}, {"formula": "AcTe2", "space_group": "P4bm", "share_of_atoms": 0.375, "formation_energy_eV_per_atom": -1.687, "structure_is_by_analogy": true}, {"formula": "Te", "share_of_atoms": 0.125}], "energy_above_that_mixture_meV_per_atom": 6}, "structure": {"cell": {"a": 4.489, "b": 4.488, "c": 26.14}, "sites": [["Ac", "2a", 0, 0, 0], ["Th", "2b", 0.5, 0, 0.3307], ["Te", "2a", 0, 0, 0.2401], ["Te", "2a", 0, 0, 0.5999], ["Te", "2a", 0, 0, 0.8673], ["Te", "2b", 0.5, 0, 0.1002], ["Te", "2b", 0.5, 0, 0.4567], ["Te", "2b", 0.5, 0, 0.7403]], "relaxed_in": "r²SCAN+rVV10", "before_relaxation": {"source": "a calculated one from the Alexandria database", "space_group": "Amm2", "cell": {"a": 4.507, "b": 4.506, "c": 27.291}, "sites": [["Ac", "2a", 0, 0, 0], ["Th", "2b", 0.5, 0, 0.3373], ["Te", "2a", 0, 0, 0.2492], ["Te", "2a", 0, 0, 0.5953], ["Te", "2a", 0, 0, 0.8715], ["Te", "2b", 0.5, 0, 0.0954], ["Te", "2b", 0.5, 0, 0.4576], ["Te", "2b", 0.5, 0, 0.7492]]}}, "notes_on_the_results": {"notes": ["DFT reaches this structure both by itself and after a learned potential has taken the relaxation's first steps. No distortion of lower symmetry was looked for, except any that an order of spins or orbitals brings, so the crystal may be unstable against one.", "Through its 9 Te, Ac shares faces with 4 Ac, edges with 4 Th, and corners with 4 Ac. Through its 9 Te, Th shares faces with 4 Th, edges with 4 Ac, and corners with 4 Th.", "The strongest bonds, judged by their lengths, form layers, and the shortest contact between those is Te–Te at 4.29 Å.", "Actinium and thorium have no stable isotopes, so this crystal is radioactive.", "No moments survive from a start with parallel spins."]}, "run_times": {"relaxation_and_ground_state": ["The learned potential PET-MAD, first guess at the structure, which DFT may not use (8 atoms): 14 s on 4 vCPUs (AMD EPYC).", "Our DFT code, r²SCAN+rVV10 single point, 4 runs (8 atoms): from 56 s (120 k-points, light settings) to 2.4 min (120 k-points, spin-polarised, light settings) on 4 vCPUs (Intel Xeon), summing to 7.5 min.", "Our DFT code, r²SCAN+rVV10 relaxation, 2 runs (8 atoms): 2.5 min (324 k-points, 6 steps) and 3.9 min (144 k-points, 10 steps) on 16 vCPUs (Intel Xeon).", "Our DFT code, r²SCAN+rVV10 relaxation, 2 runs (8 atoms, 60 k-points): 3.1 min (4 steps) and 4.2 min (6 steps) on 4 vCPUs (Intel Xeon).", "Our DFT code, r²SCAN+rVV10 single point with band energies (8 atoms, 243 k-points, bands at 182 k-points): 71 s on 16 vCPUs (Intel Xeon).", "Our DFT code, r²SCAN+rVV10 single point with density of states (8 atoms, 100 k-points, 800-point k-mesh for the density of states): 51 s on 16 vCPUs (Intel Xeon).", "Our DFT code, r²SCAN+rVV10+SOC single point with density of states (8 atoms, 100 k-points, 800-point k-mesh for the density of states): 4.4 min on 16 vCPUs (Intel Xeon).", "Together these used 4.4 vCPU-hours."]}}